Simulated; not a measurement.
{"formula": "Ti3Pd2In2", "space_group": "R-3m", "property": "Bader charges", "method": {"name": "r²SCAN, with Bader's analysis of the density", "program": "our DFT code", "known_error": "In our tests on over 100 crystals, our DFT code's and VASP's mean charges of an element differed by 0.01 e in the median, and by about 0.3 e at most, in perchlorates, where our DFT code's match a calculation with all the electrons."}, "notes": ["Sites are numbered by element in the order of the structure's list, and are given only where an element's atoms differ by 0.05 e or more.", "A Bader charge is not an oxidation state: in a salt it's usually smaller, and in an alloy it also counts how the atoms share the space.", "Our own script averages the atoms' charges, and gives any maximum of the density on a bond between two like atoms of a non-metal or metalloid to those atoms.", "Electrons between the atoms, as in an electride, count as an atom's unless the density has a maximum there.", "The remaining notes are on the crystal's structure and ground state.", "r²SCAN can give a metal moments that are too large, or that the real one lacks, and can choose the wrong order."], "caution": "The crystal's structure or ground state is in some doubt; see the notes after the results.", "structure": {"cell": {"a": 4.61, "c": 19.97}, "sites": [["Ti", "3a", 0, 0, 0], ["Ti", "6c", 0, 0, 0.1447], ["Pd", "6c", 0, 0, 0.277], ["In", "6c", 0, 0, 0.4198]], "relaxed_in": "r²SCAN", "starting_structure": "a calculated one from the Alexandria database"}, "values": {"mean_charges_e": {"Ti": 1.0, "Pd": -1.25, "In": -0.24}, "charges_of_unlike_sites_e": {"Ti1": 1.21, "Ti2": 0.89}, "mean_basin_volumes_Å3": {"Ti": 12.9, "Pd": 21.5, "In": 20.4}}, "ground_state": {"method": "r²SCAN", "program": "our DFT code", "energy_above_hull_meV_per_atom": 16, "magnetic_order": "ferromagnetic", "kind_of_order_is_decided_in_this_method": false}, "notes_on_the_results": {"notes": ["The remaining notes are on the crystal's structure and ground state.", "The magnetic order is undecided, since the lowest states are too close to rank with confidence."]}, "run_times": {"this_property": ["Our DFT code, r²SCAN single point with Bader charges (7 atoms, 864 k-points, spin-polarised): 77 s on 4 vCPUs (AMD EPYC)."]}}